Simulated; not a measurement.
{"formula": "Sc4Co3Au", "space_group": "P4/mmm", "property": "electric field gradients and quadrupole couplings", "method": {"name": "r²SCAN", "program": "dft", "known_error": "These runs use the DFT code's usual PAW data, as the ground state did."}, "notes": ["The gradients are for atoms at rest. Vzz is the tensor's principal value of largest size. A coupling is the size of eQVzz/h, for the isotope's tabulated quadrupole moment Q (Stone, IAEA, INDC(NDS)-0833, 2021). A site's number counts its element's sites in the structure's order.", "Spin–orbit coupling is left out, which can move the gradients at and beside Au. In our tests it moved some heavy elements' by next to nothing, and Bi's in Bi₂Se₃ by over half.", "The gradients are those of the magnetic state, whose order, uneven filling of the orbitals or slight distortion can give a site a gradient or an asymmetry that the structure's symmetry forbids. Where it makes a site's atoms differ, the largest is given. An NQR line leaves out the hyperfine field of that order, which would split it.", "The remaining notes are on the crystal's structure and ground state.", "r²SCAN puts the magnetic metals Cr, Fe and Co too low in energy beside many of their compounds, so one that has been made can seem unstable, most of all where that element is among its competing phases.", "r²SCAN can give a metal moments that are too large, or that the real one lacks, and can choose the wrong order."], "caution": "The crystal's structure or ground state is in some doubt; see the notes after the results.", "structure": {"cell": {"a": 3.179, "c": 13.097}, "sites": [["Sc", "2g", 0, 0, 0.1189], ["Sc", "2g", 0, 0, 0.3569], ["Co", "1c", 0.5, 0.5, 0], ["Co", "2h", 0.5, 0.5, 0.2434], ["Au", "1d", 0.5, 0.5, 0.5]], "relaxed_in": "r²SCAN", "starting_structure": "a guess, made by putting other elements into another crystal's structure, and relaxing or resizing it with learned potentials"}, "values": {"sites": {"Sc1": {"Vzz_1e21_V_per_m2": -0.2, "asymmetry": 0.0, "isotope": "45Sc", "quadrupole_coupling_size_MHz": 1.04, "highest_NQR_line_MHz": 0.223}, "Sc2": {"Vzz_1e21_V_per_m2": 0.56, "asymmetry": 0.0, "isotope": "45Sc", "quadrupole_coupling_size_MHz": 2.97, "highest_NQR_line_MHz": 0.637}, "Co1": {"Vzz_1e21_V_per_m2": 0.14, "asymmetry": 0.0, "isotope": "59Co", "quadrupole_coupling_size_MHz": 1.41, "highest_NQR_line_MHz": 0.303}, "Co2": {"Vzz_1e21_V_per_m2": 0.78, "asymmetry": 0.0, "isotope": "59Co", "quadrupole_coupling_size_MHz": 7.91, "highest_NQR_line_MHz": 1.7}, "Au": {"Vzz_1e21_V_per_m2": -23.6, "asymmetry": 0.0, "Vzz_axis": "along c", "isotope": "197Au", "quadrupole_coupling_size_MHz": 312, "highest_NQR_line_MHz": 156}}}, "ground_state": {"method": "r²SCAN", "program": "dft", "energy_above_hull_meV_per_atom": 2, "magnetic_order": "antiferromagnetic", "kind_of_order_is_decided_in_this_method": false}, "notes_on_the_results": {"notes": ["By Löwdin's projections in the DFT code, Au's d orbitals hold 9.61 electrons, and dxy + dx²−y² − (dxz + dyz)/2 − dz² is +0.03, with z along the axis of Vzz. These counts move charge from anions to cations, so they compare only between sites with like neighbours, and to about 0.03 electron. A positive imbalance makes Vzz more positive, but uneven p orbitals, which aren't counted, often outweigh it.", "The gradient at Au is less sure than the known error says. Those of linear gold(I) were 11 to 38% too small, and those of square-planar gold(III) up to 1.9 mm/s off, most of all where the measured one is near zero.", "At Sc1, Sc2, Co1 and Co2, a coarser mesh of k-points may change the gradient by up to a quarter, or by 0.04 × 10²¹ V/m² where it is small.", "The remaining notes are on the crystal's structure and ground state.", "The magnetic order is undecided, since the lowest states are too close to rank with confidence.", "Against the structure on which the magnetic orders were first compared, the lowest one's relaxation strains the crystal by up to 1.9%."]}, "run_times": {"this_property": ["r²SCAN single point with electric field gradients (16 atoms, 784 k-points, spin-polarised): 84 s on 16 vCPUs (Intel Xeon).", "r²SCAN single point with electric field gradients on a coarser k-mesh as a check (16 atoms, 324 k-points, spin-polarised): 1.8 min on 4 vCPUs (Intel Xeon).", "r²SCAN single point (16 atoms, 338 k-points, spin-polarised): 42 s on 16 vCPUs (AMD EPYC).", "Together these used 41 vCPU-minutes."]}}